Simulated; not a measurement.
{"material": "KNbO₃/Ba₀.₅Pb₀.₅Ti₀.₇₅Ge₀.₂₅O₃ on Ba₀.₅Pb₀.₅Ti₀.₇₅Ge₀.₂₅O₃(001)", "family": "junctions of perovskite oxides", "design": {"substrate": "Ba0.5Pb0.5Ti0.75Ge0.25O3", "face": "001", "first": "KNbO3", "second": "Ba0.5Pb0.5Ti0.75Ge0.25O3"}, "junction": "KNbO₃/Ba₀.₅Pb₀.₅Ti₀.₇₅Ge₀.₂₅O₃ on Ba₀.₅Pb₀.₅Ti₀.₇₅Ge₀.₂₅O₃(001)", "structure": "perovskite", "substrate": "Ba₀.₅Pb₀.₅Ti₀.₇₅Ge₀.₂₅O₃", "face": "(001)", "method": {"program": "dft", "version": "0.2.0 for most permittivities and relaxations of superlattices", "settings": "PAW at 520 eV. Each layer is relaxed in r²SCAN as a strained bulk crystal. Its band edges are those of a dielectric-dependent hybrid, which is PBE0 with its share of exact exchange set once to the inverse of the layer's electronic permittivity in r²SCAN. r²SCAN adds the shifts from a finer k-mesh and from spin–orbit coupling. The potentials at the atoms of an r²SCAN superlattice line up the two layers, whose middles are held while the interfaces relax, and the barriers are the mean of its two interfaces'."}, "check_against_measurements": {"summary": "The barrier for holes was compared with five measured junctions (Schafranek et al., 2011; Treske et al., 2015; Baniecki et al., 2017; Kim et al., 2019; Hoffmann et al., 2026), which are too few for a verdict. Two of the five are photoemission values that their authors think 0.3 and 0.4 eV too small, and two more junctions were left out since laboratories disagree. Its mean error was 0.58 eV in a value, more than the measured values' mean size of 0.34 eV, and 0.43 eV in a change between two junctions, which beats predicting no change (0.73 eV) only through one of the five. Two barriers calculated as 1.1 eV were measured as 0.16 and 0.30 eV, and one calculated as −0.54 eV as 0.15 eV. HSE06, which hadn't been chosen beforehand, did better on the same five, with 0.37 eV in a value and 0.16 eV in a change. The barrier for electrons did worse than predicting no change, with a mean error of 1.2 eV on six junctions, whose values were derived from valence offsets and gaps, or from tunnelling fits that their authors call underestimates (Kim et al., 2017 and 2019; Cho et al., 2021). Alloys and the gaps are unchecked.", "properties": {"barrier for holes": {"bar": "missed, with too few cases, an error in a change of 0.43 eV, against a bar of 0.35 and 0.73 for predicting no change, and an error in a value of 0.58 eV, against a bar of 0.17", "least_change_taken_as_resolved": "0.75 eV"}}, "failed": {"barrier for electrons": "an error in a change of 0.83 eV, against a bar of 0.13 and 0.27 for predicting no change"}}, "warnings": "An alloy is one small ordered cell, the interfaces are undoped, and the atoms don't vibrate. Whether a layer could be grown, or would relax its strain, separate or take another structure, is untested. Each bulk layer keeps a centre of inversion, so a ferroelectric is calculated unpolarised. The superlattice's free planes can polarise. In five junctions with a titanate, barring their moves in the plane changed the r²SCAN line-up by up to 0.05 eV. Relaxed in the DFT code's r²SCAN, eleven alloys' lattice constants lay from 0.1% below to 0.8% above the interpolated ones, so an alloy's strains can be out by that much. Two B cations in equal amounts are in rock-salt order, whose gap may be far from a random alloy's. The layers share an AO plane at one interface and a BO₂ plane at the other, and the barriers are the mean of the two. Those planes leave no charge even where the cations' valences differ, so any electron gas is left out.", "definitions": "The barrier for electrons is the second layer's conduction edge less the first's, and that for holes is the first's valence edge less the second's. Of the four methods, the last is the result, and the only one that the check against measurements speaks of. The substrate only sets the lattice in the plane. Strain is positive under tension, against a lattice that in an alloy is interpolated linearly between calculated ones.", "barriers_from_the_first_layer_into_the_second_eV": {"r²SCAN": {"electrons": 0.416, "holes": -0.567}, "HSE06": {"electrons": 0.584, "holes": -0.818}, "dielectric-dependent hybrid": {"electrons": 0.487, "holes": -0.817}, "that hybrid with spin–orbit coupling": {"electrons": 0.513, "holes": -0.822}}, "calculated_alignment": "staggered (type II)", "layers": [{"material": "KNbO₃", "is_an_ordered_model_of_an_alloy": false, "strains_along_the_cell_vectors_in_the_plane_percent": [-1.34, -1.34], "principal_strains_in_the_plane_percent": [-1.34, -1.34], "strain_along_the_growth_percent": 0.53, "mean_bonds_A": {"Nb–O": 1.984}, "mean_B_O_B_angles_degrees": {"in the plane": 179.9, "across the plane": 179.9}, "electronic_permittivity_r2scan": 5.67, "share_of_exact_exchange": 0.176, "orbitals_of_the_edges_r2scan": {"valence": {"O 2p": 1.0}, "conduction": {"Nb 4d": 1.0}}, "gap_eV": {"r²SCAN": 1.982, "HSE06": 2.869, "dielectric-dependent hybrid": 2.989, "that hybrid with spin–orbit coupling": 2.944}, "structure_before_relaxing_A": {"symbols": ["O", "O", "O", "O", "O", "O", "O", "O", "O", "O", "O", "O", "Nb", "Nb", "Nb", "Nb", "K", "K", "K", "K"], "cell": [[5.576, 0.0, 0.0], [0.0, 5.576, 0.0], [0.0, 0.0, 8.057181]], "positions": [[1.2546, 1.5334, -0.201458], [4.0426, 1.2546, 0.201458], [1.5334, 4.3214, -0.201458], [4.3214, 4.0426, 0.201458], [0.27876, 0.0, 2.014295], [2.50924, 2.788, 2.014295], [1.2546, 1.5334, 4.230049], [4.0426, 1.2546, 3.827132], [1.5334, 4.3214, 4.230049], [4.3214, 4.0426, 3.827132], [-0.27876, 0.0, 6.042886], [3.06676, 2.788, 6.042886], [0.0, 0.0, 0.0], [2.788, 2.788, 0.0], [0.0, 0.0, 4.02859], [2.788, 2.788, 4.02859], [2.788, 0.0, 2.014295], [0.0, 2.788, 2.014295], [2.788, 0.0, 6.042886], [0.0, 2.788, 6.042886]]}, "structure_after_relaxing_A": {"symbols": ["O", "O", "O", "O", "O", "O", "O", "O", "O", "O", "O", "O", "Nb", "Nb", "Nb", "Nb", "K", "K", "K", "K"], "cell": [[5.576, 0.0, 0.0], [0.0, 5.576, 0.0], [0.0, 0.0, 8.03399]], "positions": [[1.392918, 1.395068, 8.033142], [4.180918, 1.392932, 0.000848], [1.395082, 4.183068, 8.033142], [4.183082, 4.180932, 0.000848], [0.000948, 0.000126, 2.008498], [2.787052, 2.788126, 2.008498], [1.392918, 1.395068, 4.017843], [4.180918, 1.392932, 4.016147], [1.395082, 4.183068, 4.017843], [4.183082, 4.180932, 4.016147], [5.575052, -0.000126, 6.025493], [2.788948, 2.787874, 6.025493], [0.0, -0.0, 0.0], [2.788, 2.788, 0.0], [0.0, -0.0, 4.016995], [2.788, 2.788, 4.016995], [2.787979, -4.8e-05, 2.008498], [2.1e-05, 2.787952, 2.008498], [2.788021, 4.8e-05, 6.025493], [-2.1e-05, 2.788048, 6.025493]]}}, {"material": "Ba₀.₅Pb₀.₅Ti₀.₇₅Ge₀.₂₅O₃", "is_an_ordered_model_of_an_alloy": true, "strains_along_the_cell_vectors_in_the_plane_percent": [0.0, 0.0], "principal_strains_in_the_plane_percent": [0.0, 0.0], "strain_along_the_growth_percent": -0.06, "mean_bonds_A": {"Ti–O": 1.983, "Ge–O": 1.936}, "mean_B_O_B_angles_degrees": {"in the plane": 179.2, "across the plane": 180.0}, "electronic_permittivity_r2scan": 6.28, "share_of_exact_exchange": 0.159, "orbitals_of_the_edges_r2scan": {"valence": {"O 2p": 0.73, "Pb 6s": 0.268}, "conduction": {"Ti 3d": 0.999}}, "gap_eV": {"r²SCAN": 1.831, "HSE06": 2.635, "dielectric-dependent hybrid": 2.658, "that hybrid with spin–orbit coupling": 2.634}, "structure_before_relaxing_A": {"symbols": ["O", "O", "O", "O", "O", "O", "O", "O", "O", "O", "O", "O", "Ti", "Ti", "Ti", "Ge", "Ba", "Pb", "Ba", "Pb"], "cell": [[5.576, 0.0, 0.0], [0.0, 5.576, 0.0], [0.0, 0.0, 7.886]], "positions": [[1.2546, 1.5334, -0.197141], [4.0426, 1.2546, 0.197141], [1.5334, 4.3214, -0.197141], [4.3214, 4.0426, 0.197141], [0.278812, 0.0, 1.9715], [2.509188, 2.788, 1.9715], [1.2546, 1.5334, 4.140141], [4.0426, 1.2546, 3.745859], [1.5334, 4.3214, 4.140141], [4.3214, 4.0426, 3.745859], [-0.278812, 0.0, 5.9145], [3.066812, 2.788, 5.9145], [0.0, 0.0, 0.0], [2.788, 2.788, 0.0], [0.0, 0.0, 3.943], [2.788, 2.788, 3.943], [2.788, 0.0, 1.9715], [0.0, 2.788, 1.9715], [2.788, 0.0, 5.9145], [0.0, 2.788, 5.9145]]}, "structure_after_relaxing_A": {"symbols": ["O", "O", "O", "O", "O", "O", "O", "O", "O", "O", "O", "O", "Ti", "Ti", "Ti", "Ge", "Ba", "Pb", "Ba", "Pb"], "cell": [[5.576, 0.0, 0.0], [0.0, 5.576, 0.0], [0.000265, 4e-06, 7.881273]], "positions": [[1.391415, 1.399885, 7.881401], [4.184849, 1.400022, 0.000224], [1.391416, 4.175982, 7.881049], [4.18485, 4.176119, -0.000128], [0.000167, -0.000121, 1.98227], [2.787608, 2.78815, 2.014026], [1.401498, 1.430841, 3.940521], [4.174321, 1.430536, 3.940344], [1.401944, 4.145468, 3.940929], [4.174766, 4.145163, 3.940752], [5.576097, 0.000125, 5.899003], [2.788657, 2.787854, 5.867247], [-0.0, 0.0, -0.0], [2.788, 2.788, -0.0], [0.000132, 2e-06, 3.940636], [2.788132, 2.788002, 3.940636], [2.788144, -5.6e-05, 1.976777], [0.000691, 2.787905, 2.002275], [2.788121, 6e-05, 5.904496], [-0.000426, 2.788099, 5.878997]]}}], "superlattice": {"thicknesses_A": {"Ba₀.₅Pb₀.₅Ti₀.₇₅Ge₀.₂₅O₃": 21.7, "KNbO₃": 26.1}, "atoms_held": [1, 3, 6, 8, 11, 14, 17, 20, 23, 26, 29, 31, 34, 36, 39, 42, 45, 48, 51, 53, 56, 59, 63, 66, 70, 73, 76, 79, 82, 85, 89, 92, 95, 98, 102, 105, 108, 111, 115, 118], "structure_before_relaxing_A": {"symbols": ["O", "O", "O", "O", "O", "O", "O", "O", "O", "O", "O", "O", "O", "O", "O", "O", "O", "O", "O", "O", "O", "O", "O", "O", "O", "O", "O", "O", "O", "O", "O", "O", "O", "Ti", "Ti", "Ti", "Ti", "Ti", "Ti", "Ti", "Ti", "Ge", "Ge", "Ge", "Ba", "Ba", "Ba", "Pb", "Pb", "Pb", "Ba", "Ba", "Pb", "Pb", "Pb", "O", "O", "O", "O", "O", "O", "O", "O", "O", "O", "O", "O", "O", "O", "O", "O", "O", "O", "O", "O", "O", "O", "O", "O", "O", "O", "O", "O", "O", "O", "O", "O", "O", "O", "O", "O", "O", "O", "O", "Nb", "Nb", "Nb", "Nb", "Nb", "Nb", "Nb", "Nb", "Nb", "Nb", "Nb", "Nb", "Nb", "K", "K", "K", "K", "K", "K", "K", "K", "K", "K", "K", "K", "K"], "cell": [[5.576, 0.0, 0.0], [0.0, 5.576, 0.0], [0.000729, 1.1e-05, 47.783968]], "positions": [[1.39115, 1.399881, 0.000128], [1.391415, 1.399885, 7.881401], [1.39168, 1.399889, 15.762674], [4.185114, 1.400026, 7.881497], [4.185379, 1.40003, 15.76277], [1.39188, 4.175989, 47.783744], [1.391416, 4.175982, 7.881049], [1.391681, 4.175986, 15.762322], [4.185115, 4.176123, 7.881145], [4.18538, 4.176127, 15.762418], [0.000167, 5.575879, 1.98227], [0.000432, 5.575883, 9.863543], [0.000697, 5.575887, 17.744816], [2.787608, 2.78815, 2.014026], [2.787873, 2.788154, 9.895299], [2.788138, 2.788158, 17.776572], [1.401498, 1.430841, 3.940521], [1.401763, 1.430845, 11.821794], [1.402028, 1.430849, 19.703067], [4.174321, 1.430536, 3.940344], [4.174586, 1.43054, 11.821617], [4.174851, 1.430544, 19.70289], [1.401944, 4.145468, 3.940929], [1.402209, 4.145472, 11.822202], [1.402474, 4.145476, 19.703475], [4.174766, 4.145163, 3.940752], [4.175031, 4.145167, 11.822025], [4.175296, 4.145171, 19.703298], [9.7e-05, 0.000125, 5.899003], [0.000362, 0.000129, 13.780276], [2.788657, 2.787854, 5.867247], [2.788922, 2.787858, 13.74852], [2.789187, 2.787862, 21.629793], [0.0, -0.0, 0.0], [0.000265, 4e-06, 7.881273], [0.00053, 8e-06, 15.762546], [2.788265, 2.788004, 7.881273], [2.78853, 2.788008, 15.762546], [0.000132, 2e-06, 3.940636], [0.000397, 6e-06, 11.821909], [0.000662, 1e-05, 19.703182], [2.788132, 2.788002, 3.940636], [2.788397, 2.788006, 11.821909], [2.788662, 2.78801, 19.703182], [2.788144, 5.575944, 1.976777], [2.788409, 5.575948, 9.85805], [2.788674, 5.575952, 17.739323], [0.000691, 2.787905, 2.002275], [0.000956, 2.787909, 9.883548], [0.001221, 2.787913, 17.764821], [2.788121, 6e-05, 5.904496], [2.788386, 6.4e-05, 13.785769], [5.575574, 2.788099, 5.878997], [5.575839, 2.788103, 13.76027], [5.576104, 2.788107, 21.641543], [1.393647, 1.395079, 23.68115], [1.393647, 1.395079, 31.71514], [1.393647, 1.395079, 39.74913], [4.181647, 1.392943, 23.682846], [4.181647, 1.392943, 31.716836], [4.181647, 1.392943, 39.750826], [4.180918, 1.392932, 0.000848], [1.395811, 4.183079, 23.68115], [1.395811, 4.183079, 31.71514], [1.395811, 4.183079, 39.74913], [4.183811, 4.180943, 23.682846], [4.183811, 4.180943, 31.716836], [4.183811, 4.180943, 39.750826], [4.183082, 4.180932, 0.000848], [0.001677, 0.000137, 25.690496], [0.001677, 0.000137, 33.724486], [0.001677, 0.000137, 41.758476], [2.787781, 2.788137, 25.690496], [2.787781, 2.788137, 33.724486], [2.787781, 2.788137, 41.758476], [1.393647, 1.395079, 27.699841], [1.393647, 1.395079, 35.733831], [1.393647, 1.395079, 43.767821], [4.181647, 1.392943, 27.698145], [4.181647, 1.392943, 35.732135], [4.181647, 1.392943, 43.766125], [1.395811, 4.183079, 27.699841], [1.395811, 4.183079, 35.733831], [1.395811, 4.183079, 43.767821], [4.183811, 4.180943, 27.698145], [4.183811, 4.180943, 35.732135], [4.183811, 4.180943, 43.766125], [5.575781, 5.575885, 21.673501], [5.575781, 5.575885, 29.707491], [5.575781, 5.575885, 37.741481], [5.575781, 5.575885, 45.775471], [2.789677, 2.787885, 29.707491], [2.789677, 2.787885, 37.741481], [2.789677, 2.787885, 45.775471], [0.000729, 1.1e-05, 23.681998], [0.000729, 1.1e-05, 31.715988], [0.000729, 1.1e-05, 39.749978], [2.788729, 2.788011, 23.681998], [2.788729, 2.788011, 31.715988], [2.788729, 2.788011, 39.749978], [2.788, 2.788, -0.0], [0.000729, 1.1e-05, 27.698993], [0.000729, 1.1e-05, 35.732983], [0.000729, 1.1e-05, 43.766973], [2.788729, 2.788011, 27.698993], [2.788729, 2.788011, 35.732983], [2.788729, 2.788011, 43.766973], [2.788708, 5.575963, 25.690496], [2.788708, 5.575963, 33.724486], [2.788708, 5.575963, 41.758476], [0.00075, 2.787963, 25.690496], [0.00075, 2.787963, 33.724486], [0.00075, 2.787963, 41.758476], [2.78875, 5.9e-05, 21.673501], [2.78875, 5.9e-05, 29.707491], [2.78875, 5.9e-05, 37.741481], [2.78875, 5.9e-05, 45.775471], [0.000708, 2.788059, 29.707491], [0.000708, 2.788059, 37.741481], [0.000708, 2.788059, 45.775471]]}, "structure_after_relaxing_A": {"symbols": ["O", "O", "O", "O", "O", "O", "O", "O", "O", "O", "O", "O", "O", "O", "O", "O", "O", "O", "O", "O", "O", "O", "O", "O", "O", "O", "O", "O", "O", "O", "O", "O", "O", "Ti", "Ti", "Ti", "Ti", "Ti", "Ti", "Ti", "Ti", "Ge", "Ge", "Ge", "Ba", "Ba", "Ba", "Pb", "Pb", "Pb", "Ba", "Ba", "Pb", "Pb", "Pb", "O", "O", "O", "O", "O", "O", "O", "O", "O", "O", "O", "O", "O", "O", "O", "O", "O", "O", "O", "O", "O", "O", "O", "O", "O", "O", "O", "O", "O", "O", "O", "O", "O", "O", "O", "O", "O", "O", "O", "Nb", "Nb", "Nb", "Nb", "Nb", "Nb", "Nb", "Nb", "Nb", "Nb", "Nb", "Nb", "Nb", "K", "K", "K", "K", "K", "K", "K", "K", "K", "K", "K", "K", "K"], "cell": [[5.576, 0.0, 0.0], [0.0, 5.576, 0.0], [0.000729, 1.1e-05, 47.783968]], "positions": [[1.390134, 1.339425, 0.017216], [1.391415, 1.399885, 7.881401], [1.397614, 1.451424, 15.778331], [4.185114, 1.400026, 7.881497], [4.179682, 1.451559, 15.778476], [1.383295, 4.145448, 0.038339], [1.391416, 4.175982, 7.881049], [1.393439, 4.232643, 15.76611], [4.185115, 4.176123, 7.881145], [4.183757, 4.232718, 15.766076], [5.575466, 5.507951, 1.99989], [0.000432, 5.575883, 9.863543], [0.00049, 0.076378, 17.775166], [2.789491, 2.761392, 2.052503], [2.787873, 2.788154, 9.895299], [2.788656, 2.814093, 17.785249], [1.40656, 1.395017, 3.964427], [1.401763, 1.430845, 11.821794], [1.388511, 1.505965, 19.717739], [4.169002, 1.394224, 3.964312], [4.174586, 1.43054, 11.821617], [4.188086, 1.505976, 19.717389], [1.397433, 4.102948, 3.952219], [1.402209, 4.145472, 11.822202], [1.406586, 4.175472, 19.726639], [4.179214, 4.102761, 3.952228], [4.175031, 4.145167, 11.822025], [4.170188, 4.175548, 19.726631], [5.575812, 5.519353, 5.905467], [0.000362, 0.000129, 13.780276], [2.788663, 2.780305, 5.877187], [2.788922, 2.787858, 13.74852], [2.788436, 2.806852, 21.657204], [-0.004554, 0.110139, 47.757625], [0.000265, 4e-06, 7.881273], [5.5763, 5.460267, 15.764616], [2.788265, 2.788004, 7.881273], [2.78806, 2.716737, 15.779765], [-0.001532, 0.126231, 3.946653], [0.000397, 6e-06, 11.821909], [0.000409, 5.402726, 19.732607], [2.786493, 2.821105, 3.956429], [2.788397, 2.788006, 11.821909], [2.788193, 2.756635, 19.714187], [2.785877, 0.018523, 1.991824], [2.788409, 5.575948, 9.85805], [2.788333, 5.560321, 17.777049], [-0.00406, 2.988597, 2.077281], [0.000956, 2.787909, 9.883548], [5.575695, 2.570054, 17.762323], [2.78733, 0.007272, 5.916377], [2.788386, 6.4e-05, 13.785769], [-0.001189, 2.920795, 5.897003], [5.575839, 2.788103, 13.76027], [5.576245, 2.561243, 21.459538], [1.378698, 1.438931, 23.673169], [1.393647, 1.395079, 31.71514], [1.365154, 1.411853, 39.751166], [4.197708, 1.43859, 23.67335], [4.181647, 1.392943, 31.716836], [4.141936, 1.388112, 39.751074], [4.186058, 1.337782, 0.017233], [1.412864, 4.222823, 23.684796], [1.395811, 4.183079, 31.71514], [1.365348, 4.164777, 39.751943], [4.164434, 4.22244, 23.684886], [4.183811, 4.180943, 31.716836], [4.141776, 4.18836, 39.75106], [4.192049, 4.146411, 0.039233], [0.000606, 0.005856, 25.679814], [0.001677, 0.000137, 33.724486], [5.57371, 0.000619, 41.739397], [2.788392, 2.785529, 25.685018], [2.787781, 2.788137, 33.724486], [2.786749, 2.787789, 41.770643], [1.40453, 1.357976, 27.696364], [1.393647, 1.395079, 35.733831], [1.425957, 1.386481, 43.771072], [4.172549, 1.357861, 27.695961], [4.181647, 1.392943, 35.732135], [4.212727, 1.408391, 43.773381], [1.381441, 4.149342, 27.692645], [1.395811, 4.183079, 35.733831], [1.427277, 4.192724, 43.77089], [4.19594, 4.149219, 27.692232], [4.183811, 4.180943, 35.732135], [4.210364, 4.172114, 43.771418], [5.576248, 0.079121, 21.68569], [5.576038, 5.569597, 29.703418], [5.575781, 5.575885, 37.741481], [0.004371, -0.007353, 45.770692], [2.78921, 2.78353, 29.708456], [2.789677, 2.787885, 37.741481], [2.793213, 2.783152, 45.795698], [5.5764, 5.480574, 23.702991], [0.000729, 1.1e-05, 31.715988], [0.069011, -5.3e-05, 39.795415], [2.788417, 2.713565, 23.632646], [2.788729, 2.788011, 31.715988], [2.852794, 2.78783, 39.700405], [2.784502, 2.849359, 47.70006], [0.000491, 0.071592, 27.713608], [0.000729, 1.1e-05, 35.732983], [5.508573, 0.004662, 43.850808], [2.78857, 2.860618, 27.671938], [2.788729, 2.788011, 35.732983], [2.721529, 2.79201, 43.689399], [2.788465, 0.004855, 25.687287], [2.788708, 5.575963, 33.724486], [2.793208, 5.577098, 41.758821], [5.576537, 2.780514, 25.685749], [0.00075, 2.787963, 33.724486], [5.570623, 2.788875, 41.758687], [2.788336, 5.554398, 21.638597], [2.78861, 0.013299, 29.70956], [2.78875, 5.9e-05, 37.741481], [2.770579, 5.588461, 45.787015], [0.000688, 2.802507, 29.709296], [0.000708, 2.788059, 37.741481], [-0.010037, 2.808133, 45.802587]]}}, "run_times": ["r²SCAN relaxation of a strained layer in the DFT code, 4 runs (20 atoms): 18 to 129 s each on 16 vCPUs (AMD EPYC, Intel Xeon).", "r²SCAN bands and permittivity of a strained layer in the DFT code, 2 runs (20 atoms): 124 to 202 s each on 16 vCPUs (Intel Xeon).", "r²SCAN, HSE06, dielectric-dependent hybrid and spin–orbit levels of a strained layer in the DFT code, 2 runs (20 atoms): 267 to 323 s each on 16 vCPUs (Intel Xeon).", "r²SCAN relaxation of the superlattice (120 atoms): 803 s on 16 vCPUs (Intel Xeon).", "r²SCAN relaxation of the superlattice (120 atoms): 390 s on 16 vCPUs (Intel Xeon)."]}